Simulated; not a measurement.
{"formula": "C14H15ClO2S", "space_group": "P-1", "property": "spin–orbit splittings at the band edges", "method": {"name": "r²SCAN with spin–orbit coupling", "program": "dft", "known_error": "In our tests on 11 semiconductors with no atom heavier than tellurium, r²SCAN's split-off energies were typically 5% under the measured ones (in Carrier and Wei, arXiv:cond-mat/0403409), while its gaps are usually too narrow, and its spin splittings have had only one test against measurement (Sakano et al., arXiv:1205.3005)."}, "notes": ["The bands, and so the gap, were made self-consistent with spin–orbit coupling, with no atom moved.", "The crystal has an inversion, which with time reversal keeps every level twofold, so no band's spins are split.", "Coordinates of k are in the reciprocal axes of the conventional cell.", "The remaining notes are on the crystal's structure and ground state.", "In a crystal of molecules, the gap in r²SCAN+rVV10 was typically 35 to 45% narrower than by G₀W₀ in our tests."], "values": {"r²SCAN_gap_without_the_coupling_eV": 3.56, "r²SCAN_gap_with_the_coupling_eV": 3.56, "valence_top_at": "zone-boundary point k = (0, 0.5, 0.5)", "conduction_bottom_at": "zone-boundary point k = (0.5, −0.5, 0)", "valence_spin_splitting_meV": 0, "valence_spin_splitting_coefficient_α_eV_Å": 0, "conduction_spin_splitting_meV": 0, "conduction_spin_splitting_coefficient_α_eV_Å": 0}, "structure": {"cell": {"a": 6.262, "b": 8.873, "c": 11.757, "alpha": 74.26, "beta": 77.9, "gamma": 88.01}, "sites": [["C", "2i", 0.0077, 0.2597, 0.3849], ["C", "2i", 0.0261, 0.921, 0.8516], ["C", "2i", 0.0511, 0.4349, 0.3248], ["C", "2i", 0.0587, 0.9399, 0.1301], ["C", "2i", 0.0577, 0.2032, 0.8253], ["C", "2i", 0.09, 0.6856, 0.134], ["C", "2i", 0.123, 0.2301, 0.4911], ["C", "2i", 0.2384, 0.9269, 0.785], ["C", "2i", 0.2721, 0.2085, 0.7603], ["C", "2i", 0.2776, 0.7661, 0.068], ["C", "2i", 0.2794, 0.4708, 0.343], ["C", "2i", 0.3381, 0.3236, 0.4354], ["C", "2i", 0.3563, 0.0687, 0.7414], ["C", "2i", 0.481, 0.7178, -0.0002], ["H", "2i", 0.0264, 0.276, 0.5628], ["H", "2i", 0.0651, 0.1889, 0.1111], ["H", "2i", 0.0759, 0.4954, 0.6356], ["H", "2i", 0.0863, 0.192, 0.323], ["H", "2i", 0.1659, 0.7718, 0.5892], ["H", "2i", 0.1467, 0.1058, 0.5308], ["H", "2i", 0.2745, 0.576, 0.3747], ["H", "2i", 0.3114, 0.8201, 0.7693], ["H", "2i", 0.3688, 0.3161, 0.7268], ["H", "2i", 0.4011, 0.4936, 0.2581], ["H", "2i", 0.4146, 0.3527, 0.5024], ["H", "2i", 0.4011, 0.3283, 0.9432], ["H", "2i", 0.4428, 0.6265, 0.9605], ["H", "2i", 0.4545, 0.2543, 0.3888], ["H", "2i", 0.4442, 0.1816, 0.0723], ["O", "2i", 0.1833, 0.5441, 0.8454], ["O", "2i", 0.2623, 0.9206, 0.0664], ["S", "2i", 0.0469, 0.4828, 0.1643], ["Cl", "2i", 0.3773, 0.9301, 0.3408]], "relaxed_in": "r²SCAN+rVV10", "starting_structure": "a measured one from the Crystallography Open Database"}, "ground_state": {"method": "r²SCAN+rVV10", "program": "dft", "energy_above_hull_meV_per_atom": 193, "magnetic_order": "none"}, "notes_on_the_results": {"notes": ["Without the coupling, neither edge is a threefold level that lies clear of the other bands, so no split-off energy is given."]}, "run_times": {"this_property": ["r²SCAN single point, 2 runs (66 atoms): 12 s (16 k-points) and 52 s (72 k-points) on 16 vCPUs (Intel Xeon).", "r²SCAN single point with band energies, 2 runs (66 atoms, 16 k-points): 27 s (bands at 45 k-points) and 45 s (bands at 82 k-points) on 16 vCPUs (Intel Xeon).", "r²SCAN+SOC single point with band energies (66 atoms, 16 k-points, with a search for the band edges over many further k-points): 28 s on 16 vCPUs (Intel Xeon).", "Together these used 44 vCPU-minutes."]}}